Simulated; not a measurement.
{"formula": "K5TcO6", "space_group": "C2/m", "property": "band gap", "method": {"name": "HSE06, without phonons or spin–orbit coupling, but for the values that name the coupling", "program": "dft", "known_error": "In our tests on 25 oxides of early transition metals to which it gave 2 to 4 eV, HSE06 missed the measured gap, mostly an edge of absorption, by 0.4 eV on average, and was usually too wide."}, "notes": ["Coordinates of k are in the reciprocal axes of the conventional cell."], "structure": {"cell": {"a": 6.319, "b": 10.827, "c": 6.153, "beta": 110.63}, "sites": [["K", "2a", 0, 0, 0], ["K", "4g", 0, 0.3326, 0], ["K", "4h", 0, 0.1664, 0.5], ["Tc", "2d", 0, 0.5, 0.5], ["O", "4i", 0.319, 0, 0.6876], ["O", "8j", 0.1874, 0.376, 0.6927]], "relaxed_in": "r²SCAN", "starting_structure": "a calculated one from the Open Quantum Materials Database"}, "values": {"band_gap_eV": 2.88, "gap_type": "indirect, but nearly direct", "valence_top_at": "zone-boundary point k = (0, 1, 0.5)", "conduction_bottom_at": "zone-boundary point k = (0, 1, 0)", "least_direct_gap_eV": 2.91, "least_direct_gap_at": "zone-boundary point k = (0.5, 0.5, −0.5)", "band_gap_with_spin_orbit_eV": 2.87}, "ground_state": {"method": "r²SCAN", "program": "dft", "energy_above_hull_meV_per_atom": 0, "band_gap_eV": 1.95, "magnetic_order": "none"}, "notes_on_the_results": {"notes": ["The gap with spin–orbit coupling is HSE06's, less the 0.01 eV that the coupling takes from the gap in r²SCAN on this structure."]}, "run_times": {"this_property": ["HSE06 single point with band energies (12 atoms, 60 k-points, bands at 5 k-points): 20 s on 16 vCPUs (AMD EPYC).", "r²SCAN+SOC single point with band energies (12 atoms, 60 k-points, with a search for the band edges over many further k-points): 14 s on 16 vCPUs (AMD EPYC).", "Together these used 9.1 vCPU-minutes.", "Of these, the runs added for a study of the band edges with spin–orbit coupling (methods run: r²SCAN+SOC) used 3.7 vCPU-minutes.", "A calculation may also rest on runs that weren't added for it."]}}